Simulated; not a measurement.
{"material": "amorphous Ge₃₈S₃₈Te₂₄", "nominal_atomic_percent": {"Ge": 38.0, "S": 38.0, "Te": 24.0}, "how_its_cells_were_made": "A learned potential (a NEP) cooled 6 melts of about 100 atoms (starting temperature 1200 K) at 0.7 K/ps, under 0.3 GPa, and another, PET-MAD, annealed them. VASP, in r²SCAN+rVV10 without spin, then relaxed each glass's atoms and volume at 0 K. The melts were cooled under a load, which was chosen to bring six trial glasses near their measured densities. So fast a quench leaves more disorder than a real glass has, and the composition may really crystallise or unmix.", "cells": 6, "density": {"method": "The volume that VASP's r²SCAN+rVV10 gave after the learned potential's quench.", "known_error": "It was about 4% under the measured density in 32 chalcogenide glasses and films.", "g_per_cm3": 4.08}, "thermal_conductivity": {"method": "Calculated by the harmonic theory of Allen and Feldman, in r²SCAN+rVV10 without spin, by our plane-wave PAW DFT code. That relaxed each cell's atoms again at its volume, to 0.003 eV/Å, and found its force constants by perturbation theory, at 300 eV and Γ. They were interpolated to 4×4×4 wavevectors, with the long-ranged forces of the Born charges. Those forces are left out in cell 3, where the filled and empty levels at that k-point, which may be a defect's, lie within 0.5 eV, and the levels there are smeared by 0.05 eV. A mode's diffusivity sums its couplings to the others by the heat flux, and we gave that sum's delta function a Gaussian's standard deviation of 0.47 to 0.49 meV, which is four spacings of the lower half of the modes. The modes have Bose–Einstein statistics, and the structure is frozen at every temperature. Anharmonicity, the long free paths of sound waves, any electrons' heat and a film's interfaces are left out.", "known_error": "It usually reads low, and it failed its check on changes. For about 35 chalcogenide glasses and films at room temperature, it gave a median of about 0.75 of the measured value, and 0.6 to 1.15 for eight in ten. Most bulk selenides read about 0.7, as did Ge₂Sb₂Te₅, the best-measured film, while one laboratory's films and two Te-rich glasses mostly read high. It followed the changes among bulk Ge–Ga–Se glasses, but among like tellurides it did worse than assuming none. Other temperatures are unchecked, and many such glasses soften or crystallise below 600 K.", "numerical_tests": "In tests on about ten chalcogenide cells, another k-point moved the value at 300 K by up to 4%, and the recommended 500 eV by about 1% at most. Leaving out the Born charges' forces lowered it by 2 to 6%. VASP's force constants, with our own sum, gave 7% more in one cell. Twice the atoms moved GeSe₂'s by −1 ± 3%.", "at_300_k_w_per_m_k": 0.166, "its_standard_error_over_the_cells": 0.004, "by_cell_at_300_k_w_per_m_k": {"1": 0.156, "2": 0.164, "3": 0.164, "4": 0.18, "5": 0.177, "6": 0.158}, "thermal_diffusivity_at_300_k_mm2_per_s": 0.125, "by_temperature_w_per_m_k": {"100 K": 0.145, "150 K": 0.156, "200 K": 0.162, "250 K": 0.165, "300 K": 0.166, "400 K": 0.168, "500 K": 0.169, "600 K": 0.17}}, "minimum_thermal_conductivity": {"method": "Cahill and Pohl's formula, for comparison, with the speeds of sound from Voigt's averages of VASP's r²SCAN+rVV10 elastic constants. For those a learned potential proposed how the ions follow a strain.", "known_error": "It reads high. For about 35 chalcogenides, the value at 300 K was a median 1.3 times the measured one, and 1.1 to 2.1 for eight in ten. Such cells' Young's moduli average about 14% under the measured ones, so the speeds are probably a little low.", "longitudinal_and_transverse_speeds_km_per_s": [2.68, 1.53], "at_300_k_w_per_m_k": 0.33, "at_high_temperature_w_per_m_k": 0.34}, "thermodynamics": {"method": "Our harmonic sums over the same r²SCAN+rVV10 modes of our DFT code, at constant volume.", "known_error": "They weren't checked against measurements. They leave out anharmonicity, expansion, the glass transition and the configurational entropy.", "heat_capacity_j_per_g_k": {"100 K": 0.22, "150 K": 0.271, "200 K": 0.3, "250 K": 0.316, "300 K": 0.327, "400 K": 0.338, "500 K": 0.344, "600 K": 0.347}, "vibrational_entropy_at_300_k_j_per_k_and_mole_of_atoms": 36.8, "zero_point_energy_mev_per_atom": 32.9}, "vibrations": {"method": "Our sums over the same harmonic r²SCAN+rVV10 modes and Allen–Feldman diffusivities of our DFT code, with the cells pooled. A participation ratio is 1 where all atoms share a mode's energy equally.", "known_error": "They weren't checked against measurements. In four cells of various glasses, VASP's wavenumbers agreed within about 5 cm⁻¹ (root mean square). So small a cell describes the lowest band poorly, and overstates a localised mode's participation ratio.", "columns": ["per cent of the modes", "their mean diffusivity in mm²/s", "per cent of the conductivity at 300 K", "their mean participation ratio at Γ", "per cent of the infrared intensity at Γ, by the Born charges of cells 1, 2, 4, 5 and 6"], "by_wavenumber_per_cm": {"0 to 50": [11.9, 0.351, 36.3, 0.32, 1.2], "50 to 100": [22.5, 0.188, 36.3, 0.4, 4.9], "100 to 150": [17.5, 0.103, 15.3, 0.32, 8.1], "150 to 200": [12.9, 0.05, 5.3, 0.22, 8.5], "200 to 250": [8.4, 0.024, 1.6, 0.1, 8.8], "250 to 300": [4.3, 0.013, 0.4, 0.05, 11.9], "300 to 350": [7.9, 0.028, 1.6, 0.09, 23.4], "350 to 400": [10.6, 0.038, 2.7, 0.12, 26.5], "400 to 450": [3.8, 0.016, 0.4, 0.08, 6.4], "450 to 500": [0.1, 0.001, 0.0, 0.02, 0.2]}}, "dielectric_response": {"method": "Perturbation theory in r²SCAN+rVV10 by our DFT code, on one shifted k-point, with the ions' part from the harmonic modes at Γ. One soft mode can dominate that part in a cell, so these are medians over cells 1, 2, 4, 5 and 6.", "known_error": "These weren't checked against measurements, and defect levels in a quenched cell's gap can inflate them. In 99 chalcogenide cells the electronic constant was a median 6% above that of a method in VASP, and the static one 9%. In cells 1, 2, 4 and 5, the program warned that the k-points may be too few for this response.", "electronic_dielectric_constant": 9.04, "static_dielectric_constant": 15.0, "mean_born_charges_e": {"Ge": 2.35, "S": -1.8, "Te": -0.84}}, "run_times": ["r²SCAN+rVV10 relaxation, perturbation theory with a field and Allen–Feldman sums in our DFT code, 5 runs (100 atoms): 640 to 818 s each on 16 vCPUs (AMD EPYC).", "r²SCAN+rVV10 relaxation, perturbation theory and Allen–Feldman sums in our DFT code (100 atoms): 818 s on 16 vCPUs (AMD EPYC)."]}